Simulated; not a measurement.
{"kind": "a ferroelectric domain wall's energy and its barrier to moving", "material": "SiC", "phase": "wurtzite (P6₃mc), whose non-polar parent has flat hexagonal layers. That phase is assumed, and needn't be the stable one, nor switch in practice", "condition": "a bulk crystal strained across its polar axis, by +2% in both directions, with c relaxed, as in a film", "wall": "180° wall on (31-40), an IDB* with a kink every 3½ cells, whose step moves those kinks", "method": "Plane-wave PAW DFT at 0 K, with no applied field and no zero-point energy, in our DFT code, whose builds are named with the runs below. The main method is r²SCAN+rVV10, on whose forces the structures were relaxed. The periodic cell has 140 sites and two walls, and is 26 Å long. Its first two vectors are the single domain's, and its third was free, under that domain's own stress, so that the energies are enthalpies. The two domains were joined at a plane and relaxed, from 3 starts. The learned potential PET-MAD then relaxed 15 shaken or shifted copies of one wall, and found no other low form that passed our tests. The step is a climbing elastic band of 7 images, on which one wall moves by 0.75 Å to its next like place, everywhere at once. PET-MAD relaxed 4 starting paths, and DFT 2 of them, with steps that the potential proposed. All that was done again in r²SCAN and PBEsol, each from its own relaxed crystal. The values in LDA and HSE06 are single points on the main method's structures, stretched to each one's own lattice, which tend to agree better than separate relaxations would. Our DFT code's energies are on a 4×2×1 k-mesh through Γ, where the relaxations had it shifted, at a cutoff of 390 eV. Its search for lower electronic states was on for each of those points, which were closed shells, without spin. A real wall moves far more easily, by small nuclei and with the help of heat.", "numerical_checks": "In a few early wurtzites and PbTiO₃, VASP's wall energies and barriers on the same structures lay within 3% of these. In 19 walls a search three times as wide changed no energy by over 0.1%, and lowered no barrier by over 3.4 mJ/m² (7%). In short cells of 17 wurtzites and PbTiO₃ the RPA's wall energies lay 3 to 14% over r²SCAN's, and its barriers within 9%. In AgI, CuI and CuBr its energies were 25 to 290% higher, and its barriers up to 41%. In nine fluorites its energies lay within 3%, but for the Pbca wall's, which were about 10 mJ/m² (35 to 71%) lower, and its barriers were up to 54% higher. In longer cells GaN's values moved by under 1%, and the energy and barrier of PbTiO₃'s 90° wall by 1.5 and 11%.", "series": ["The 180° wall on (31-40), an IDB* with a kink every 3½ cells, whose step moves those kinks, in bulk SiC that is strained across its polar axis, changing the biaxial strain"], "lab_check": "No measured barrier or binding energy was found, nor any directly measured wall energy, so those are unchecked. The main method met five of six marks on walls' structure and gap, which were set beforehand. At GaN's (10-10) wall one domain's Ga layers lie 7.5 pm along c from the other's N layers, against a measured 8 ± 1 (7% less), and the wall expands by 4.7 pm, against 0 ± 4, which is the miss (1.7% of the planes' spacing; Labat et al., doi:10.1021/acsnano.5b03857). That plane is lower than (11-20), as is seen. The gap there is unchanged within 0.4%, where luminescence suggests a fall of 0.55% (arXiv:1607.04036). That met its mark only barely, so small changes of a gap shouldn't be trusted. In GaN with 31% Sc, the steps between facing columns are 2% larger for the metals, and 15% smaller for N, than those imaged in a film that its authors modelled at that share (arXiv:2312.08645).", "wall_energy_mJ_per_m2": {"r²SCAN+rVV10": 479.2, "r²SCAN": 462.9, "PBEsol": 471.5, "LDA": 489.9, "HSE06": 481.3}, "barrier_to_one_step_mJ_per_m2": {"r²SCAN+rVV10": 257.5, "r²SCAN": 258.4, "PBEsol": 236.7, "LDA": 243.8, "HSE06": 262.3}, "agreement": "The methods agree on the sign of the wall's energy, and span 6% of the largest value. The methods agree on the sign of the barrier, and span 10% of the largest value.", "frame": "The wall lies in the xy plane, with the domain A above it and B below, and a step moves it upwards, so that B grows. From the non-polar parent, A's cations are shifted against its anions towards +x, and B's towards −x, and at a 90° wall both towards +z as well. A row is a line of atoms along x.", "in_r²SCAN+rVV10": {"single_domain": {"lattice_Å": {"a": 3.134, "c": 5.027}, "tensile_stress_GPa": {"a": 11.6, "c": 0.0}, "change_of_polarisation_as_the_wall_passes_by_Berry_phases_µC_per_cm2": 367.2}, "expansion_across_the_wall_pm": 4, "offset_of_A's_cation_lattice_from_B's_along_x_and_y_pm": [73, 0], "rows_across_the_wall": {"columns": "element, height above the wall (Å), shift along x (Å) from the middle of its three anions in the basal plane and the two along c", "rows": ["Si -6.1 -0.614", "Si -5.9 -0.614", "Si -5.4 -0.614", "Si -5.1 -0.613", "Si -4.6 -0.616", "Si -4.4 -0.613", "Si -3.9 -0.618", "Si -3.6 -0.615", "Si -3.1 -0.617", "Si -2.9 -0.618", "Si -2.4 -0.620", "Si -2.1 -0.620", "Si -1.6 -0.514", "Si -1.4 -0.621", "Si -0.9 -0.515", "Si -0.6 -0.516", "Si -0.1 -0.517", "Si 0.1 0.517", "Si 0.6 0.516", "Si 0.9 0.515", "Si 1.4 0.621", "Si 1.6 0.514", "Si 2.1 0.620", "Si 2.4 0.620", "Si 2.9 0.618", "Si 3.1 0.617", "Si 3.6 0.615", "Si 3.9 0.618", "Si 4.4 0.613", "Si 4.6 0.616", "Si 5.1 0.613", "Si 5.4 0.614", "Si 5.9 0.614", "Si 6.1 0.614", "Si 6.6 0.614"]}, "bonds_and_charges": {"about": "An ion's neighbours are the counter-ions within 1.27 times the mean of its three shortest bonds.", "in_a_domain": {"Si": {"ions_by_number_of_neighbours": {"4": 2}, "shortest_mean_longest_bond_Å": [1.9, 1.908, 1.911], "least_and_most_Bader_charge": [2.86, 2.86]}, "C": {"least_and_most_Bader_charge": [-2.86, -2.86]}}, "within_2.9_Å_of_the_wall": {"Si": {"ions_by_number_of_neighbours": {"4": 16}, "shortest_mean_longest_bond_Å": [1.878, 1.9, 1.918], "least_and_most_Bader_charge": [2.86, 2.89]}, "C": {"least_and_most_Bader_charge": [-2.88, -2.87]}}, "the_same_at_the_top_of_the_step": {"Si": {"ions_by_number_of_neighbours": {"3": 1, "4": 14}, "shortest_mean_longest_bond_Å": [1.854, 1.897, 1.933], "least_and_most_Bader_charge": [2.7, 2.9]}, "C": {"least_and_most_Bader_charge": [-2.9, -2.74]}}}, "step": {"wall's_area_in_the_cell_Å2": 56.8, "images'_energies_meV": [0, 459, 917, 737, 716, 917, 583, 130, 0], "share_of_the_step's_dipole_by_formal_charges": [0.0, 0.13, 0.3, 0.42, 0.58, 0.7, 0.84, 0.94, 1.0], "furthest_move": "Si, by 0.73 Å", "order": "The cell's 2 moving rows go one after another.", "field_that_would_tilt_every_image_below_the_start_to_first_order_MV_per_cm": 35.0}}, "in_r²SCAN": {"lattice_Å": {"a": 3.137, "c": 5.032}, "tensile_stress_GPa": {"a": 11.6, "c": 0.0}, "change_of_polarisation_as_the_wall_passes_by_Berry_phases_µC_per_cm2": 366.5}, "in_PBEsol": {"lattice_Å": {"a": 3.137, "c": 5.027}, "tensile_stress_GPa": {"a": 11.1, "c": 0.0}, "change_of_polarisation_as_the_wall_passes_by_Berry_phases_µC_per_cm2": 365.3}, "band_edges": {"about": "On the k-mesh, with the potentials lined up in the middles of the domains.", "r²SCAN+rVV10": {"gap_of_a_single_domain_eV": 2.821, "gap_of_the_cell_with_walls_eV": 2.74, "shifts_of_its_valence_and_conduction_edges_eV": [0.11, 0.03]}, "HSE06": {"gap_of_a_single_domain_eV": 3.382, "gap_of_the_cell_with_walls_eV": 3.297, "shifts_of_its_valence_and_conduction_edges_eV": [0.11, 0.02]}}, "structure_in_r²SCAN+rVV10": {"about": "The atoms within 5.5 Å of the plane where the domains were joined, in Å.", "cell": [[5.027, 0.0, 0.0], [0.0, 11.3, 0.0], [0.0, 6.521, 26.418]], "atoms": ["Si 2.068 5.122 -5.413", "C 0.168 5.121 -5.413", "Si -0.446 0.341 -5.159", "C 2.681 0.341 -5.161", "Si 2.066 2.080 -4.662", "C 0.167 2.080 -4.659", "Si -0.445 8.598 -4.407", "C 2.681 8.598 -4.409", "Si 2.065 -0.965 -3.911", "C 0.167 -0.963 -3.905", "Si -0.447 5.557 -3.656", "C 2.681 5.555 -3.657", "Si 2.066 7.292 -3.157", "C 0.167 7.294 -3.152", "Si -0.448 2.512 -2.899", "C 2.686 2.519 -2.904", "Si 2.064 4.251 -2.400", "C 0.172 4.248 -2.402", "Si -0.450 -0.527 -2.143", "C 2.690 -0.530 -2.153", "Si 2.070 1.201 -1.686", "C 0.164 1.202 -1.681", "Si -0.451 7.736 -1.391", "C 2.690 7.729 -1.399", "Si 2.071 9.458 -0.930", "C 0.165 9.461 -0.926", "Si -0.446 4.723 -0.667", "C 2.682 4.710 -0.671", "Si 2.069 6.414 -0.174", "C 0.169 6.428 -0.171", "Si 0.286 1.657 0.175", "C 2.186 1.644 0.171", "Si 2.800 3.349 0.667", "C -0.327 3.362 0.671", "Si 0.284 9.913 0.930", "C 2.190 9.910 0.926", "Si 2.806 0.335 1.391", "C -0.335 0.342 1.399", "Si 0.285 6.870 1.686", "C 2.191 6.869 1.682", "Si 2.805 8.598 2.143", "C -0.336 8.601 2.154", "Si 0.291 3.820 2.400", "C 2.183 3.823 2.403", "Si 2.803 5.559 2.900", "C -0.331 5.552 2.904", "Si 0.289 0.779 3.158", "C 2.188 0.777 3.152", "Si 2.801 2.514 3.656", "C -0.326 2.517 3.657", "Si 0.289 9.036 3.912", "C 2.188 9.034 3.906", "Si 2.800 10.773 4.407", "C -0.327 10.773 4.409", "Si 0.289 5.991 4.662", "C 2.188 5.991 4.659", "Si 2.800 7.730 5.160", "C -0.327 7.729 5.161", "Si 0.287 2.949 5.413", "C 2.187 2.950 5.413"]}, "run_times": ["r²SCAN+rVV10 relaxation of the unit cell in our DFT code, with starts or steps proposed by the learned potential PET-MAD, and its Berry phases, 2 runs (4 atoms): 21 to 38 s each on 8 vCPUs (AMD EPYC).", "r²SCAN+rVV10 relaxations and elastic bands of a clean wall in our DFT code, with starts or steps proposed by the learned potential PET-MAD (140 atoms): 2,042 s on 16 vCPUs (Intel Xeon).", "r²SCAN+rVV10 single points in our DFT code, with a search for lower electronic states (140 atoms): 60 s on 16 vCPUs (AMD EPYC).", "LDA relaxation of the unit cell in our DFT code, with starts or steps proposed by the learned potential PET-MAD, and its Berry phases, 2 runs (4 atoms): 16 to 21 s each on 8 vCPUs (AMD EPYC).", "LDA single points in our DFT code, with a search for lower electronic states (140 atoms): 37 s on 16 vCPUs (AMD EPYC).", "HSE06 relaxation of the unit cell in our DFT code, with starts or steps proposed by the learned potential PET-MAD, 2 runs (4 atoms): 16 to 23 s each on 8 vCPUs (AMD EPYC).", "HSE06 single points in our DFT code, with a search for lower electronic states (140 atoms): 25 s on one H200.", "r²SCAN relaxation of the unit cell in our DFT code, with starts or steps proposed by the learned potential PET-MAD, and its Berry phases, 2 runs (4 atoms): 21 to 34 s each on 8 vCPUs (AMD EPYC).", "r²SCAN relaxations and elastic bands of a clean wall in our DFT code, with starts or steps proposed by the learned potential PET-MAD (140 atoms): 764 s on 16 vCPUs (AMD EPYC).", "r²SCAN single points in our DFT code, with a search for lower electronic states (140 atoms): 31 s on 16 vCPUs (AMD EPYC).", "PBEsol relaxation of the unit cell in our DFT code, with starts or steps proposed by the learned potential PET-MAD, and its Berry phases, 2 runs (4 atoms): 19 to 41 s each on 8 vCPUs (AMD EPYC).", "PBEsol relaxations and elastic bands of a clean wall in our DFT code, with starts or steps proposed by the learned potential PET-MAD (140 atoms): 972 s on 16 vCPUs (AMD EPYC).", "PBEsol single points in our DFT code, with a search for lower electronic states (140 atoms): 31 s on 16 vCPUs (AMD EPYC)."]}